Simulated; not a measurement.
{"material": "V(110) on Ti₂N(110) (anti-rutile structure)", "family": "metal films on conducting carbides and nitrides", "design": {"metal": "V(110)", "substrate": "Ti2N(110)"}, "interface": "V(110) on Ti₂N(110) (anti-rutile structure)", "metal_structure": "bcc", "model": "A clean film on a clean face, at 0 K. It is strained to a common cell with at least six of its atoms to a layer, and never to a smaller one or a multiple of that, even where the two lattices match, so it usually meets the face at many different sites. The work of adhesion is the work to part them, or twice the metal's surface energy if that is less. The contact angle follows from it by the Young–Dupré equation.", "method": "r²SCAN+rVV10 with PAW at 450 eV, in the DFT code. The learned potential PET-MAD searched for the face's reconstruction and the film's placing, and DFT relaxed the lowest that it found, with the ceramic's lower half held and the film's outer layers rigid. There is no dipole correction. Each material's crystal and surface energy, and an insulator's band edges, were calculated once beforehand, and aren't among this design's timed runs.", "check_against_measurements": {"summary": "The work of adhesion was compared with published wetting, mostly read at second hand (Samsonov 1980, Xiao 1996, Nicholas 1998, Frage 2002, and others). Nearly all is of liquid drops, whose works were divided by 0.78, the median ratio of the liquids' measured tensions to the calculated surface energies. Only six pairs on these crystals were scored, too few for a verdict. Changes between Ag, Cu, Co and Ni on TiN were 0.89 J/m² off, against 1.68 for predicting none. The one change of substrate was 2.7 J/m² off, against a single doubtful angle for Co on ZrN, so the least change is supported only for a change of metal. On TiN and TiC, Ag, Cu, Co and Sn came out 0.5 to 1.2 J/m² too high. Pairs that reacted in the laboratory or were disputed were left out, though some are allowed here, such as Co on TiC. The angle was not scored, and the height is unchecked. Those six are all on the rock salt structure. Two that were found later, Cu on Mo₂C and Ag on Ti₂SnC, were missed by 0.1 and 0.2 J/m². The second was calculated to wet fully, so its value is just twice silver's surface energy. The other structures are unchecked, as are films of Sb, Bi and compounds.", "properties": {"work of adhesion": {"bar": "missed, with an error in a change of 1.30 J/m² where at most 0.45 was allowed, on 4 independent changes where 8 were needed", "least_change_taken_as_resolved": "1.5 J/m²"}}}, "caution": "Some of these results are doubtful; see the notes after them.", "work_of_adhesion_J_per_m2": 4.15, "work_to_part_J_per_m2": 4.15, "work_to_part_before_sides_relax_J_per_m2": 5.99, "work_to_part_by_PET_MAD_J_per_m2": 3.58, "given_back_as_sides_relax_J_per_m2": {"film": 1.65, "ceramic": 0.19}, "contact_angle_degrees": 65, "metal_surface_energy_J_per_m2": 2.92, "ceramic_surface_energy_mean_of_both_faces_J_per_m2": 2.87, "first_layer_above_highest_ceramic_atom_angstrom": 1.21, "first_layer_to_nearest_ceramic_atom": {"V–Ti": {"least_angstrom": 2.36, "mean_angstrom": 2.74, "film_atoms": 13, "film_atoms_near_the_least": 5, "near_means_within_angstrom": 0.35}, "V–N": {"least_angstrom": 1.96, "mean_angstrom": 3.08, "film_atoms": 13, "film_atoms_near_the_least": 4, "near_means_within_angstrom": 0.35}}, "in_the_top_angstrom_of_a_cell_of_the_bare_face": "1 Ti", "area_angstrom2": 84.1, "film_principal_strains": [0.044, -0.0105], "angle_as_laid_between_film_shortest_in_plane_bond_and_face_shortest_repeat_degrees": 24.8, "k_mesh": [4, 3, 1], "crystals": ["Ti₂N is indexed in P42/mnm, with a = 4.925 Å, c = 3.019 Å, as DFT relaxed it. It started from the Crystallography Open Database's entry 1100031, which PET-MAD relaxed first."], "structure_relaxed_by_PET_MAD": {"cell_angstrom": [[-6.965, 3.019, 0.0], [-6.965, -9.056, 0.0], [0.0, 0.0, 28.519]], "elements": ["Ti", "Ti", "Ti", "Ti", "N", "N", "N", "N", "Ti", "Ti", "Ti", "Ti", "Ti", "Ti", "Ti", "Ti", "N", "N", "N", "N", "Ti", "Ti", "Ti", "Ti", "Ti", "Ti", "Ti", "Ti", "Ti", "Ti", "Ti", "Ti", "Ti", "Ti", "Ti", "Ti", "N", "N", "N", "N", "N", "N", "N", "N", "Ti", "Ti", "Ti", "Ti", "Ti", "Ti", "Ti", "Ti", "N", "N", "N", "N", "Ti", "Ti", "Ti", "Ti", "Ti", "Ti", "Ti", "Ti", "N", "N", "N", "N", "Ti", "Ti", "Ti", "Ti", "V", "V", "V", "V", "V", "V", "V", "V", "V", "V", "V", "V", "V", "V", "V", "V", "V", "V", "V", "V", "V", "V", "V", "V", "V", "V", "V", "V", "V", "V", "V", "V", "V", "V", "V", "V", "V", "V", "V", "V", "V", "V", "V", "V", "V", "V", "V", "V", "V", "V", "V", "V"], "positions_angstrom": [[-10.447, -6.04, 5.5], [-10.447, -3.021, 5.5], [-3.482, -0.002, 5.5], [-3.482, -3.021, 5.5], [-10.449, -4.53, 6.791], [-10.449, -1.511, 6.791], [-3.484, 1.507, 6.791], [-3.484, -1.511, 6.791], [-12.555, -4.53, 6.793], [-5.59, -4.53, 6.793], [-5.59, 1.507, 6.793], [-5.59, -1.511, 6.793], [-8.343, -4.53, 6.791], [-8.343, -1.511, 6.791], [-8.343, -7.548, 6.791], [-1.378, -1.511, 6.791], [-6.966, -6.039, 6.722], [-6.966, -3.02, 6.722], [-6.966, 3.017, 6.722], [-6.966, -0.002, 6.722], [-10.448, -6.038, 8.202], [-10.448, -3.02, 8.202], [-3.483, -0.001, 8.202], [-3.483, -3.02, 8.202], [-6.966, -6.037, 8.864], [-6.966, -3.019, 8.864], [-0.001, -0.0, 8.864], [-6.966, -0.0, 8.864], [-9.032, -4.528, 10.272], [-9.032, -1.509, 10.272], [-9.032, -7.546, 10.272], [-2.067, -1.509, 10.272], [-11.863, -4.528, 10.272], [-4.898, -4.528, 10.272], [-4.898, 1.509, 10.272], [-4.898, -1.509, 10.272], [-6.965, -4.528, 10.272], [-6.965, -1.509, 10.272], [-6.965, -7.546, 10.272], [-6.965, 1.509, 10.272], [-10.447, -6.037, 10.272], [-10.447, -3.019, 10.272], [-3.482, 0.0, 10.272], [-3.482, -3.019, 10.272], [-6.972, -6.034, 11.684], [-6.968, -3.017, 11.691], [-6.963, 3.018, 11.673], [-6.96, -0.003, 11.701], [-10.436, -6.04, 12.364], [-10.431, -3.037, 12.348], [-3.484, 0.022, 12.353], [-3.468, -3.017, 12.322], [-10.444, -4.543, 13.785], [-10.429, -1.538, 13.724], [-3.48, 1.523, 13.798], [-3.475, -1.466, 13.73], [-12.51, -4.52, 13.761], [-5.544, -4.538, 13.75], [-5.546, 1.507, 13.82], [-5.546, -1.496, 13.775], [-8.373, -4.52, 13.828], [-8.352, -1.522, 13.812], [-8.379, -7.533, 13.812], [-1.4, -1.506, 13.779], [-6.965, -6.036, 13.744], [-6.947, -3.025, 13.761], [-6.96, 3.027, 13.691], [-6.96, 0.004, 13.799], [-10.508, -6.027, 15.288], [-10.459, -3.019, 15.23], [-3.461, 0.012, 15.261], [-3.516, -3.009, 15.045], [-18.984, -7.462, 16.841], [-15.636, -7.328, 16.731], [-13.918, -5.979, 15.673], [-19.355, -4.434, 16.873], [-20.749, -9.125, 15.774], [-17.075, -9.304, 17.334], [-13.941, -9.07, 15.841], [-20.869, -12.052, 15.75], [-19.1, -10.755, 16.802], [-22.399, -7.907, 16.764], [-15.485, -4.467, 16.872], [-19.199, -13.621, 16.831], [-22.776, -10.708, 16.84], [-19.377, -5.459, 18.904], [-16.828, -5.638, 18.506], [-14.0, -5.847, 18.63], [-11.23, -6.003, 18.67], [-20.532, -7.669, 18.687], [-17.714, -7.792, 19.016], [-14.96, -8.216, 18.786], [-21.515, -9.846, 18.65], [-18.975, -10.034, 19.002], [-16.196, -10.459, 19.118], [-22.648, -12.217, 18.926], [-20.097, -12.442, 18.731], [-17.385, -12.519, 18.436], [-18.603, -6.569, 20.915], [-15.924, -6.802, 20.915], [-13.246, -7.034, 20.915], [-17.532, -4.247, 20.915], [-19.675, -8.891, 20.915], [-16.996, -9.124, 20.915], [-14.317, -9.356, 20.915], [-20.746, -11.213, 20.915], [-18.067, -11.445, 20.915], [-22.354, -8.659, 20.915], [-14.853, -4.48, 20.915], [-19.139, -13.767, 20.915], [-23.425, -10.981, 20.915], [-19.407, -5.292, 23.019], [-16.728, -5.524, 23.019], [-14.049, -5.757, 23.019], [-11.37, -5.989, 23.019], [-20.478, -7.614, 23.019], [-17.8, -7.846, 23.019], [-15.121, -8.079, 23.019], [-21.55, -9.936, 23.019], [-18.871, -10.168, 23.019], [-16.192, -10.401, 23.019], [-22.622, -12.258, 23.019], [-19.943, -12.49, 23.019], [-17.264, -12.723, 23.019]]}, "structure_relaxed_by_DFT": {"cell_angstrom": [[-6.965, 3.019, 0.0], [-6.965, -9.056, 0.0], [0.0, 0.0, 28.519]], "elements": ["Ti", "Ti", "Ti", "Ti", "N", "N", "N", "N", "Ti", "Ti", "Ti", "Ti", "Ti", "Ti", "Ti", "Ti", "N", "N", "N", "N", "Ti", "Ti", "Ti", "Ti", "Ti", "Ti", "Ti", "Ti", "Ti", "Ti", "Ti", "Ti", "Ti", "Ti", "Ti", "Ti", "N", "N", "N", "N", "N", "N", "N", "N", "Ti", "Ti", "Ti", "Ti", "Ti", "Ti", "Ti", "Ti", "N", "N", "N", "N", "Ti", "Ti", "Ti", "Ti", "Ti", "Ti", "Ti", "Ti", "N", "N", "N", "N", "Ti", "Ti", "Ti", "Ti", "V", "V", "V", "V", "V", "V", "V", "V", "V", "V", "V", "V", "V", "V", "V", "V", "V", "V", "V", "V", "V", "V", "V", "V", "V", "V", "V", "V", "V", "V", "V", "V", "V", "V", "V", "V", "V", "V", "V", "V", "V", "V", "V", "V", "V", "V", "V", "V", "V", "V", "V", "V"], "positions_angstrom": [[-10.447, -6.04, 5.5], [-10.447, -3.021, 5.5], [-3.482, -0.002, 5.5], [-3.482, -3.021, 5.5], [-10.449, -4.53, 6.791], [-10.449, -1.511, 6.791], [-3.484, 1.507, 6.791], [-3.484, -1.511, 6.791], [-12.555, -4.53, 6.793], [-5.59, -4.53, 6.793], [-5.59, 1.507, 6.793], [-5.59, -1.511, 6.793], [-8.343, -4.53, 6.791], [-8.343, -1.511, 6.791], [-8.343, -7.548, 6.791], [-1.378, -1.511, 6.791], [-6.966, -6.039, 6.722], [-6.966, -3.02, 6.722], [-6.966, 3.017, 6.722], [-6.966, -0.002, 6.722], [-10.448, -6.038, 8.202], [-10.448, -3.02, 8.202], [-3.483, -0.001, 8.202], [-3.483, -3.02, 8.202], [-6.966, -6.037, 8.864], [-6.966, -3.019, 8.864], [-0.001, -0.0, 8.864], [-6.966, -0.0, 8.864], [-9.032, -4.528, 10.272], [-9.032, -1.509, 10.272], [-9.032, -7.546, 10.272], [-2.067, -1.509, 10.272], [-11.863, -4.528, 10.272], [-4.898, -4.528, 10.272], [-4.898, 1.509, 10.272], [-4.898, -1.509, 10.272], [-6.965, -4.528, 10.272], [-6.965, -1.509, 10.272], [-6.965, -7.546, 10.272], [-6.965, 1.509, 10.272], [-10.447, -6.037, 10.272], [-10.447, -3.019, 10.272], [-3.482, 0.0, 10.272], [-3.482, -3.019, 10.272], [-6.982, -6.035, 11.685], [-6.975, -3.017, 11.688], [-6.968, 3.018, 11.677], [-6.963, -0.004, 11.705], [-10.442, -6.04, 12.368], [-10.438, -3.033, 12.343], [-3.488, 0.027, 12.355], [-3.473, -3.015, 12.323], [-10.46, -4.541, 13.777], [-10.44, -1.541, 13.707], [-3.483, 1.522, 13.798], [-3.473, -1.464, 13.719], [-12.517, -4.516, 13.746], [-5.555, -4.537, 13.715], [-5.548, 1.498, 13.808], [-5.55, -1.494, 13.758], [-8.391, -4.526, 13.792], [-8.364, -1.52, 13.79], [-8.385, -7.527, 13.795], [-1.408, -1.513, 13.768], [-6.973, -6.034, 13.739], [-6.96, -3.024, 13.738], [-6.965, 3.022, 13.69], [-6.971, -0.001, 13.801], [-10.499, -6.035, 15.294], [-10.52, -3.002, 15.208], [-3.476, -0.001, 15.25], [-3.561, -3.017, 15.05], [-18.989, -7.544, 16.786], [-15.631, -7.334, 16.71], [-13.909, -6.005, 15.651], [-19.375, -4.449, 16.851], [-20.765, -9.126, 15.727], [-16.98, -9.367, 17.331], [-13.94, -9.087, 15.839], [-20.882, -12.022, 15.748], [-19.127, -10.72, 16.843], [-22.392, -7.947, 16.691], [-15.401, -4.482, 16.845], [-19.212, -13.629, 16.794], [-22.806, -10.628, 16.773], [-19.324, -5.473, 18.808], [-16.76, -5.572, 18.444], [-13.964, -5.846, 18.589], [-11.287, -6.012, 18.614], [-20.476, -7.716, 18.609], [-17.644, -7.751, 18.894], [-14.885, -8.241, 18.682], [-21.508, -9.921, 18.536], [-18.949, -10.05, 18.931], [-16.116, -10.522, 19.051], [-22.642, -12.207, 18.825], [-20.052, -12.473, 18.691], [-17.416, -12.542, 18.376], [-18.565, -6.579, 20.782], [-15.886, -6.811, 20.782], [-13.208, -7.044, 20.782], [-17.494, -4.257, 20.782], [-19.637, -8.901, 20.782], [-16.958, -9.133, 20.782], [-14.279, -9.366, 20.782], [-20.708, -11.223, 20.782], [-18.03, -11.455, 20.782], [-22.316, -8.669, 20.782], [-14.815, -4.489, 20.782], [-19.101, -13.777, 20.782], [-23.387, -10.991, 20.782], [-19.369, -5.302, 22.887], [-16.69, -5.534, 22.887], [-14.011, -5.766, 22.887], [-11.333, -5.999, 22.887], [-20.44, -7.624, 22.887], [-17.762, -7.856, 22.887], [-15.083, -8.088, 22.887], [-21.512, -9.946, 22.887], [-18.833, -10.178, 22.887], [-16.154, -10.41, 22.887], [-22.584, -12.268, 22.887], [-19.905, -12.5, 22.887], [-17.226, -12.732, 22.887]]}, "notes_on_the_results": {"warnings": ["The first layer's atoms have moved sideways against one another by 0.9 Å in rms, so that layer has turned or rearranged under the rest of the film, and the results are for that structure. In PET-MAD this placing takes 3.58 J/m² to part, against a median of 3.58 for all 16.", "The ceramic's top, from which the height is taken, is at its highest Ti, and 0.25 Å above the bare face's. Of the atoms in its outer 1 Å, 3 of 4 Ti have risen by 0.16 to 0.25 Å. The rest have kept their heights within 0.1 Å.", "Relaxed from where they part, the two sides would give 4.57 J/m². The work to part is less, since a side lies lower when it's relaxed as it was first made."]}, "run_times": ["search of a film's placings with PET-MAD (124 atoms): 189 s on 16 vCPUs (AMD EPYC).", "r²SCAN+rVV10 relaxation of a slab, 6 runs (52 to 124 atoms): 41 to 1,033 s each on 16 vCPUs (AMD EPYC)."]}